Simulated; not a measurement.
{"step": "H2* + I* → HI* + H*", "face": "ScSi(010)", "about": "Part of a network of reactions for the thermal atomic layer deposition of ScSi on itself. The slab was cut from the crystal at rev-vdW-DF2's lattice (a = 3.975, b = 9.870, c = 3.658 Å), and is 7.6 Å thick, with its lowest 50% of atoms held and Sc and Si outermost. In rev-vdW-DF2 it had the lowest surface energy of 26 endings of 9 low-index faces that aren't polar, each in its smallest cell, at chemical potentials midway between those of the film's equilibria with its two neighbouring solids. In rev-vdW-DF2's tests of this slab with Cl, CO and an adatom, a finer k-mesh than the energies' moved an energy of adsorption by up to 0.01 eV (0.6%), a wider cell (where the site was the same) by 0.007 eV (0.3%), and more held layers by 0.02 eV (1.1%), where the percentages are of those energies' mean size. Its low work function can bring the program's warning of density in the vacuum, but 7.5 Å more vacuum moved the energies of HN(CH₃)₂, CH₃ and Br by at most 0.001 eV (0.1% of their binding).", "method": "Plane-wave PAW DFT in our DFT code. rev-vdW-DF2 made the structures and vibrations, from starts that learned potentials proposed, and r²SCAN+rVV10, optB88-vdW and RPBE are single points on those structures. optB88-vdW is close kin to rev-vdW-DF2, so their agreement shows little, and RPBE has no dispersion, so it binds large fragments too weakly. A star marks what is adsorbed. Each fragment is alone in its cell on a clean face, where a film that grows is crowded and rough. Energies are electronic, with no zero-point energy unless they say so. The slab is Sc32Si32, with its lowest 32 atoms held, in a cell of 1.16 nm² by 25 Å, with a dipole correction. Its k-mesh is 2×2 shifted for structures and 3×3 for energies, which are extrapolated from a Gaussian smearing of 0.2 eV. Each energy had a search for lower electronic states. rev-vdW-DF2's also tested for a magnet, and the other methods have spin only where it found one. Wavenumbers are with the slab held still, so by the reduced mass the stretch of a bond to one of its atoms is too low, by up to about half where that atom is much the lighter. Reactants and products are each at their lowest found, and apart, from runs that aren't among those timed here. For a metal complex that any cycle doses, a whole silane, H2, O2, O3 and N2O, that is only among the forms in which it lands from the gas. Atoms count as bonded within 1.22 times the sum of their covalent radii plus 0.1 Å, and hollows of different stacking aren't told apart.", "search": "The learned potential PET-MAD began 36 scans and 80 guesses with the bonds half made, and refined the lowest, which it also tried at 24 other places. Another learned potential climbed from 32 copies of the lowest tops. DFT tried 3 of the lowest paths, and a lower one may exist. Moves between sites and conformers are taken to be faster than the step. One calculator jumped between all these structures, which is the likely cause of any warning on its trajectory's energy.", "known_errors": ["Against 15 barriers of small molecules on Ru, Rh, Ir and NiAl, derived from measurements (three are those of functionals that match molecular beams, one of them RPBE), the mean absolute error was 0.41 eV (46% of the mean size) in rev-vdW-DF2, 0.50 (55%) in r²SCAN+rVV10, 0.35 (39%) in optB88-vdW and 0.16 (18%) in RPBE. On average rev-vdW-DF2 put the 7 from the gas 0.56 eV (77%) too low, the 5 splittings on the surface 0.29 eV (31%) too low and the 3 recombinations 0.28 eV (22%) too high. In rev-vdW-DF2, 29 differences between them of over 0.2 eV (0.87 on average) were 58% off, and 86% had the right sign. So rev-vdW-DF2 missed our pass mark (0.2 eV and 25%, with differences under 50% off and 85% right in sign). RPBE met it. Trends between faces are barely tested. No measured case had a halogen, a precursor or a large ligand, or was on Mo or a silicide.", "A random 162 steps were searched again on PET-MAD alone, about three times as hard and from another seed. In rev-vdW-DF2 its top was over 0.1 eV lower (about 14% of a typical barrier) in 24, and that much higher in 11. Only 10 of the lower ones were converged saddles that lead to the products, and those were at most 0.5 eV lower.", "As a test of the program alone, VASP made r²SCAN+rVV10 single points on the same structures for 1099 steps of smaller fragments without spin. Its barriers differed from our DFT code's by a mean 0.004 eV (0.6% of their mean size), and by at most 0.03."], "outcome": "The top is a saddle that was converged on DFT's forces, with a negative curvature along its mode. DFT relaxations from its two sides gave the structures before and after it. Those could stop at 0.05 eV/Å, so either may be a shelf and no true minimum.", "top_above_the_reactants_eV": {"rev-vdW-DF2": 1.91, "r²SCAN+rVV10": 2.05, "optB88-vdW": 1.95, "RPBE": 2.02, "range": "0.14 eV, 7% of their mean size (0.14 eV without RPBE)"}, "reaction_energy_eV": {"rev-vdW-DF2": 1.86, "r²SCAN+rVV10": 2.01, "optB88-vdW": 1.91, "RPBE": 1.92, "range": "0.15 eV, 8% of their mean size (0.15 eV without RPBE)", "signs": "agree"}, "rates": {"about": "By transition-state theory, at kT/h over the highest in free energy of the top and the two sides, with no tunnelling, diffusion or count of equivalent paths. Where two fragments meet, a constant is per site, and is to be multiplied by both coverages. The adsorbate's atoms vibrate harmonically on a rigid slab, with imaginary modes and those under 50 cm⁻¹ raised to that, which understates the entropy of what is loosely bound.", "°C": [200, 300, 400], "forward": {"rev-vdW-DF2_zero_point_change_to_the_top_eV": -0.08, "rev-vdW-DF2_prefactor_over_the_top_at_300_°C_per_s": "2.7e+11", "log10_rate_constant_per_s": {"rev-vdW-DF2": [-8.0, -4.6, -2.3], "r²SCAN+rVV10": [-9.5, -5.9, -3.4], "optB88-vdW": [-8.5, -5.0, -2.6], "RPBE": [-9.2, -5.7, -3.2], "range": [1.5, 1.3, 1.1], "range_without_RPBE": [1.5, 1.3, 1.1]}}, "backward": {"rev-vdW-DF2_zero_point_change_to_the_top_eV": -0.02, "rev-vdW-DF2_prefactor_over_the_top_at_300_°C_per_s": "2.1e+12", "log10_rate_constant_per_s": {"rev-vdW-DF2": [12.0, 12.1, 12.1], "r²SCAN+rVV10": [12.1, 12.2, 12.2], "optB88-vdW": [12.0, 12.1, 12.1], "RPBE": [11.4, 11.6, 11.7], "range": [0.7, 0.6, 0.5], "range_without_RPBE": [0.1, 0.1, 0.1]}}}, "in_rev-vdW-DF2": {"apart": {"H2*": "H to 1 Sc (×2)", "I*": "I to 2 Sc", "H*": "H to 2 Sc", "HI*": "I to 2 Sc"}, "along_the_path": {"before": {"eV_against_the_top_on_the_structures_mesh": -1.93, "parting_H1–H2_Å": 0.77, "forming_H1–I3_Å": 3.73, "bonded": "I to 2 Sc"}, "top": {"eV_against_the_top_on_the_structures_mesh": 0.0, "parting_H1–H2_Å": 2.71, "forming_H1–I3_Å": 1.69, "bonded": "H to 2 Sc; I to 2 Sc"}, "after": {"eV_against_the_top_on_the_structures_mesh": -0.06, "parting_H1–H2_Å": 4.34, "forming_H1–I3_Å": 1.72, "bonded": "H to 2 Sc; I to 2 Sc"}}, "at_the_top": {"bonds_to_the_slab_Å": {"H2–Sc(s)": [2.1, 2.1], "I3–Sc(s)": [3.14, 3.15]}, "own_bonds_Å": {"H1–I3": 1.69}, "bader_charge_e": -0.79, "bader_charges_e": {"H1": -0.05, "H2": -0.64, "I3": -0.1}, "work_function_eV": {"clean": 2.93, "with_it": 3.0}, "d_band_centre_of_the_bonded_atoms_when_clean_eV": 1.38, "largest_move_of_a_slab_atom_Å": 0.23, "wavenumbers_cm-1": "46i 35 64 253 316 548 821 870 1641", "structure_Å": "H1 0.00 0.00 2.95; H2 -1.64 1.51 1.42; I3 1.22 -1.12 2.61; Sc(s) -2.82 0.37 0.12; Sc(s) -0.60 2.78 0.12; Sc(s) 2.44 0.21 0.03; Sc(s) 0.00 -2.44 0.03"}}, "run_times": ["a search for a fragment's poses with the learned potential PET-MAD (66 atoms): 114 s on 16 vCPUs (AMD EPYC).", "a search for a step's saddles with the learned potential PET-MAD (67 atoms): 921 s on 16 vCPUs (Intel Xeon).", "rev-vdW-DF2 search for a saddle and its ends in our DFT code, with the learned potential PET-MAD choosing the steps, 2 runs (67 atoms): 534 to 697 s each on 16 vCPUs (AMD EPYC, Intel Xeon).", "rev-vdW-DF2 relaxation of a slab in our DFT code (64 atoms): 66 s on 16 vCPUs (Intel Xeon).", "rev-vdW-DF2 single point on a slab in our DFT code, with a search for lower electronic states, 3 runs (64 to 67 atoms): 26 to 247 s each on 16 vCPUs (AMD EPYC, Intel Xeon).", "r²SCAN+rVV10 single point on a slab in our DFT code, with a search for lower electronic states, 2 runs (64 to 67 atoms): 99 to 147 s each on 16 vCPUs (AMD EPYC).", "optB88-vdW single point on a slab in our DFT code, with a search for lower electronic states, 2 runs (64 to 67 atoms): 34 to 55 s each on 16 vCPUs (AMD EPYC).", "RPBE single point on a slab in our DFT code, with a search for lower electronic states, 2 runs (64 to 67 atoms): 48 to 68 s each on 16 vCPUs (Intel Xeon).", "searches for saddles and their ends with a learned potential, and not DFT (67 atoms): 20 s on one shared H100.", "rev-vdW-DF2 force constants of an adsorbate by finite differences in our DFT code (67 atoms): 440 s on 16 vCPUs (Intel Xeon)."]}